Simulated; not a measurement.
{"formula": "InAsSe3S", "space_group": "P1", "property": "refractive index and optical absorption", "method": {"name": "r²SCAN+rVV10 by independent particles, moved to HSE06's gap, without excitons, local fields, phonons or spin–orbit coupling", "program": "dft", "known_error": "In our tests on 54 crystals with direct gaps over 1.2 eV, it missed the refractive index measured below the gap by 3% on average, while Abbe numbers were about a quarter too high, and absorption near the edge was often only half the measured."}, "notes": ["Local fields, which are strong in a molecule or a molecular ion, would lower the index most along its bonds, and can halve the birefringence.", "The onsets share the error of HSE06's gap. In our tests on 150 semiconductors to which it gave 1 to 4 eV, HSE06 missed the measured gap by 0.3 eV on average, and was up to about 1 eV too narrow in ionic ones.", "Coordinates of k are in the reciprocal axes of the conventional cell.", "The remaining notes are on the crystal's structure and ground state.", "The gap in r²SCAN+rVV10 is typically 20 to 30% too narrow, by our tests."], "structure": {"cell": {"a": 5.827, "b": 5.88, "c": 6.371, "alpha": 117.74, "beta": 116.73, "gamma": 89.52}, "sites": [["In", "1a", 0, 0, 0], ["As", "1a", 0.757, 0.2529, 0.4951], ["Se", "1a", 0.1447, 0.1709, 0.7561], ["Se", "1a", 0.4249, 0.8593, 0.2346], ["Se", "1a", 0.6156, 0.5863, 0.7544], ["S", "1a", 0.8446, 0.373, 0.2566]], "relaxed_in": "r²SCAN+rVV10", "starting_structure": "a calculated one from the Open Quantum Materials Database"}, "values": {"refractive_index_at_long_wavelengths": 2.66, "electronic_permittivity": 7.08, "refractive_index_at_589_nm": 3.0, "refractive_index_at_589_nm_by_polarisation": {"at 43° from b": 2.86, "at 33° from a": 2.98, "at 56° from c": 3.14}, "birefringence_at_long_wavelengths": 0.143, "birefringence_at_589_nm": 0.274, "abbe_number": null, "onset_of_direct_absorption_at_1_per_μm_eV": 2.47, "onset_above_band_gap_eV": 0.53, "onset_of_direct_absorption_at_10_per_μm_eV": 2.59, "direct_absorption_at_589_nm_per_μm": 0, "efficiency_of_an_ideal_solar_cell_0.5_μm_thick_by_direct_absorption_percent": 10.0}, "ground_state": {"method": "r²SCAN+rVV10", "program": "dft", "energy_above_hull_meV_per_atom": 96, "magnetic_order": "none"}, "notes_on_the_results": {"notes": ["Every transition is moved up by 0.58 eV, which makes the least direct gap 2.42 eV, as in HSE06. The band gap in HSE06 is 1.94 eV, and without phonons nothing is absorbed between the two.", "The transition across r²SCAN+rVV10's least direct gap, at the zone-boundary point k = (0.5, 0.5, −0.5), is weak: its Kane energy 2|p|²/m is 0.28 eV, as a mean over polarisations. The first transition at that point whose mean Kane energy is 1 eV or more lies 0.60 eV higher.", "The polarisations' onsets lie close together: their spread, from where one reaches 1 per μm to where all do, is 0.08 eV.", "Up to 9 eV, the mean ε₂, smoothed by 0.1 eV, has peaks of 5.4 at 2.9 eV, 7.2 at 3.9 eV, 10 at 5.1 eV and 8.6 at 6.3 eV.", "The mean index rises by 0.6829 from 656 to 486 nm, for an Abbe number of 2.9, which doesn't count, since the crystal absorbs at or near those wavelengths.", "Sunlight (AM1.5G) offers 16.0 mA/cm² above the band gap of 1.94 eV, of which a film 500 nm thick on a mirror, with no reflection at its front, absorbs 6.7 by direct transitions. With only the radiative loss of a perfect absorber with that gap, a film's efficiency would be 10.0%. With so indirect a gap a real film also absorbs with a phonon's help, as silicon does, and could be far more efficient."]}, "run_times": {"this_property": ["HSE06 single point with band energies (6 atoms, 5×5×5 k-mesh, bands at 10 k-points): 30 s on 16 vCPUs (AMD EPYC).", "r²SCAN+rVV10 single point with independent-particle optics (6 atoms, 5×5×5 k-mesh, 72 bands, k·p interpolation between the k-points): 59 s on 4 vCPUs (AMD EPYC).", "r²SCAN+rVV10 single point with independent-particle optics (6 atoms, 5×5×5 k-mesh, 1 k-point for the optics, 12 empty bands): 46 s on 4 vCPUs (Intel Xeon).", "Together these used 15 vCPU-minutes."]}}